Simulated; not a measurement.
{"formula": "CoVS3", "space_group": "P2_1/m", "property": "band gap", "method": {"name": "HSE06, without phonons or spin–orbit coupling", "program": "dft", "known_error": "In our tests on 44 magnetic insulators of 3d metals, HSE06 missed the measured gap, mostly an edge of absorption, by 0.7 eV on average, and was usually too wide."}, "notes": ["If this gap lies between the filled and the empty d levels of Co, HSE06 may overstate it, since in pyrite it sets such levels over 1 eV farther apart than GW does (Zhang and Jiang, 2021, Front. Chem. 9, 747972).", "HSE06's band edges were sought on its k-mesh, at points where the ground state's bands lie at or near their edges, and where its own levels pointed to a narrower gap. So a place that symmetry doesn't fix is usually taken from those bands, and is only rough.", "HSE06 can open a false gap in a magnetic chalcogenide, pnictide or intermetallic compound of V, Cr, Fe, Co or Ni that is really a metal, or make a real gap far too wide: in one of our tests three times the measured one.", "Coordinates of k are in the reciprocal axes of the conventional cell.", "The remaining notes are on the crystal's structure and ground state.", "r²SCAN+rVV10 can choose the wrong magnetic order, or give one to a crystal that really has none."], "caution": "The crystal's structure or ground state is in some doubt; see the notes after the results.", "structure": {"cell": {"a": 5.928, "b": 3.308, "c": 8.792, "beta": 116.33}, "sites": [["Co", "2e", 0.2454, 0.25, 0.5101], ["V", "2e", 0.0187, 0.25, 0.156], ["S", "2e", 0.2613, 0.25, 1.0054], ["S", "2e", 0.6824, 0.25, 0.6482], ["S", "2e", 0.829, 0.25, 0.3513]], "relaxed_in": "r²SCAN+rVV10", "starting_structure": "a calculated one from the Alexandria database"}, "values": {"band_gap_eV": 1.19, "gap_type": "indirect", "valence_top_at": "Γ", "conduction_bottom_at": "zone-boundary point k = (0.5, 0, 0)", "least_direct_gap_eV": 1.45, "least_direct_gap_at": "near k = (0, 0.21, 0)"}, "ground_state": {"method": "r²SCAN+rVV10", "program": "dft", "energy_above_hull_meV_per_atom": 37, "band_gap_eV": 0.34, "magnetic_order": "antiferromagnetic"}, "notes_on_the_results": {"notes": ["The remaining notes are on the crystal's structure and ground state.", "The crystal's relaxation moved far from the starting structure.", "The crystal's strongest bonds, judged by their lengths, formed layers before its relaxation, and now form a three-dimensional network."]}, "run_times": {"this_property": ["HSE06 single point with band energies (10 atoms, 48 k-points, bands at 10 k-points, spin-polarised): 48 s on 16 vCPUs (AMD EPYC)."]}}